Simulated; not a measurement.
{"formula": "MgRh2Sn", "space_group": "Fm-3m", "property": "plasma frequency and Fermi velocity", "method": {"name": "r²SCAN", "program": "The DFT code and BoltzTraP2 26.3.1", "known_error": "In our tests on 28 metals, its plasma frequencies missed the measured ones by 13% in the median and were mostly too high, most of all in the magnets Fe and FeSn, at 1.7 and 2.6 times the measured."}, "notes": ["BoltzTraP2 interpolated the bands from 120 irreducible k-points. The sums over the Fermi surface are at 300 K, without spin–orbit coupling. The plasma frequency is Drude's, unscreened. All electrons are taken to have one mean free path λ, which isn't calculated. Correlations that make electrons heavier are left out."], "values": {"plasma_frequency_eV": 4.71, "rms_fermi_velocity_1e5_m_per_s": 5.96, "resistivity_times_mean_free_path_1e-16_ohm_m2": 16.5}, "structure": {"cell": {"a": 6.284}, "sites": [["Mg", "4a", 0, 0, 0], ["Rh", "8c", 0.25, 0.25, 0.25], ["Sn", "4b", 0.5, 0.5, 0.5]], "relaxed_in": "r²SCAN", "starting_structure": "a calculated one from the Open Quantum Materials Database"}, "ground_state": {"method": "r²SCAN", "program": "dft", "energy_above_hull_meV_per_atom": 0, "magnetic_order": "none"}, "notes_on_the_results": {"notes": ["On their own k-mesh, these sums have 0.37 states per eV and atom at the Fermi level."]}, "run_times": {"this_property": ["r²SCAN single point with band energies, 3 runs (4 atoms, 9×9×9 k-mesh): from 6 s (bands at 56 k-points) to 10 s (bands at 320 k-points) on 4 vCPUs (AMD EPYC), summing to 23 s.", "BoltzTraP2, band interpolation and Boltzmann transport, 2 runs (4 atoms, 5 bands): 14 s (120 irreducible k-points) and 16 s (56 irreducible k-points) on 4 vCPUs (Intel Xeon).", "Together these used 3.5 vCPU-minutes."]}}